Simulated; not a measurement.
{"formula": "K2Hg(BrO3)2(NO3)2", "space_group": "Pnnm", "property": "effective masses", "method": {"name": "r²SCAN without spin–orbit coupling or phonons, as the bare bands' conductivity masses, averaged over each edge's carriers at 300 K", "program": "The DFT code and BoltzTraP2 26.3.1", "known_error": "We have no test on bands as narrow as its holes', whose masses depend strongly on the functional, and whose real carriers often hop as small polarons, while in our tests the electrons' masses of 12 semiconductors were 8% off HSE06's."}, "notes": ["A carrier's mass is the harmonic mean over directions.", "The distance to the next band is the least at one k-point, among the states within 0.1 eV of the edge.", "A density-of-states mass gives the effective density of states at 300 K, and can lie under the conductivity mass where a band isn't parabolic.", "Spin–orbit coupling on its heavy atoms can change the masses markedly.", "Values are capped at 50 mₑ. A heavier mass is only rough, and the interpolation's noise can make it far too light.", "Coordinates of k are in the reciprocal axes of the conventional cell.", "The remaining notes are on the crystal's structure and ground state.", "The gap in r²SCAN is typically 20 to 30% too narrow, by our tests."], "values": {"electron_mass_mₑ": 1.3, "electron_masses_by_direction_mₑ": {"along c": 0.68, "along b": 1.8, "along a": 3.8}, "electron_density_of_states_mass_mₑ": 1.5, "effective_density_of_conduction_states_at_300_K_per_cm3": 4.7e+19, "conduction_bottom_at": "Γ", "distance_to_the_next_conduction_band_eV": 0.01, "hole_mass_mₑ": 19, "hole_masses_by_direction_mₑ": {"along c": 6.5, "along a": "over 50", "along b": "over 50"}, "hole_density_of_states_mass_mₑ": 17, "effective_density_of_valence_states_at_300_K_per_cm3": 1.7e+21, "valence_top_at": "zone-boundary point k = (0.5, 0.5, 0)", "distance_to_the_next_valence_band_eV": 0.0}, "structure": {"cell": {"a": 7.245, "b": 14.166, "c": 5.589}, "sites": [["K", "4g", 0.2511, 0.2793, 0], ["Hg", "2a", 0, 0, 0], ["N", "4g", 0.3722, 0.9142, 0], ["Br", "4g", 0.2634, 0.6165, 0], ["O", "4g", 0.1566, 0.7189, 0], ["O", "4g", 0.4726, 0.1218, 0], ["O", "8h", 0.0906, 0.1255, 0.2683], ["O", "8h", 0.2088, 0.4331, 0.3061]], "relaxed_in": "r²SCAN", "starting_structure": "a measured one from the Crystallography Open Database"}, "ground_state": {"method": "r²SCAN", "program": "dft", "energy_above_hull_meV_per_atom": 141, "magnetic_order": "none"}, "notes_on_the_results": {"notes": ["The valence band comes within 0.02 eV of its top at Γ too.", "Holes, whose edge lies at the zone-boundary point k = (0.5, 0.5, 0): 6.49 mₑ along c, 190 along a and 3200 along b, with a harmonic mean of 18.8. Their band comes within 0.02 eV of that edge at Γ, where the gap counts as direct. Their density-of-states mass, with all bands and valleys, is 16.5 mₑ. Two bands meet at the edge, to within 5 meV."]}, "run_times": {"this_property": ["r²SCAN single point with band energies, 6 runs (38 atoms, 16 k-points): from 13 s (bands at 17 k-points) to 2.0 min (bands at 320 k-points) on 16 vCPUs (AMD EPYC), summing to 4.8 min.", "r²SCAN single point with band energies (38 atoms, 16 k-points, bands at 1 k-point): 22 s on 4 vCPUs (AMD EPYC).", "BoltzTraP2, band interpolation and Boltzmann transport (38 atoms, 6 bands, 269 irreducible k-points): 7 s on 4 vCPUs (AMD EPYC).", "Together these used 79 vCPU-minutes."]}}